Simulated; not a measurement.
{"fragment": "BN", "formula": "BN", "face": "IrAl(110)", "about": "Part of a survey of atoms and small clusters of C, B, Si and P, some with N or O, which a precursor or co-reactant might leave in the thermal atomic layer deposition of IrAl on itself. The slab was cut from the crystal at rev-vdW-DF2's lattice (a = 3.006 Å), and is 6.5 Å thick, with its lowest 50% of atoms held and Al and Ir outermost. In rev-vdW-DF2 it had the lowest surface energy, by only 1 to 3%, of 8 endings of 5 low-index faces that aren't polar, each in its smallest cell, at chemical potentials midway between those of the film's equilibria with its two neighbouring solids. In rev-vdW-DF2's tests of this slab with Cl, CO and an adatom, a finer k-mesh than the energies' moved an energy of adsorption by up to 0.04 eV (2.2%), a wider cell (where the site was the same) by 0.02 eV (1.0%), and more held layers by 0.08 eV (4.1%), where the percentages are of those energies' mean size.", "method": "Plane-wave PAW DFT. rev-vdW-DF2 made the structures and vibrations, from starts that learned potentials proposed, and r²SCAN+rVV10, optB88-vdW and RPBE are single points on those structures. optB88-vdW is close kin to rev-vdW-DF2, so their agreement shows little, and RPBE has no dispersion, so it binds large fragments too weakly. A star marks what is adsorbed. Each fragment is alone in its cell on a clean face, where a film that grows is crowded and rough. Energies are electronic, with no zero-point energy unless they say so. The slab is Al32Ir32, with its lowest 32 atoms held, in a cell of 1.02 nm² by 20 Å, with a dipole correction. Its k-mesh is 2×2 shifted for structures and 3×3 for energies, which are extrapolated from a Gaussian smearing of 0.2 eV. Each energy had a search for lower electronic states. rev-vdW-DF2's also tested for a magnet, and the other methods have spin only where it found one. Free molecules and solids were relaxed in rev-vdW-DF2 too, in cells and meshes of their own, and each method has one cutoff for them and the slab. Atoms count as bonded within 1.22 times the sum of their covalent radii plus 0.1 Å, and hollows of different stacking aren't told apart. Wavenumbers are with the slab held still, so by the reduced mass the stretch of a bond to one of its atoms is too low, by up to about half where that atom is much the lighter.", "search": "The learned potential PET-MAD relaxed 40 starts, which were made by docking it at random sites. It then tried 16 changes to the lowest. Another learned potential relaxed 48 more starts. DFT relaxed 2 of the proposed structures.", "known_errors": ["Against 9 binding energies of H, O and small molecules on Ru, Rh and Ir, derived from measurements, the mean absolute error was 0.33 eV (29% of the mean size) in rev-vdW-DF2, 0.49 (43%) in r²SCAN+rVV10, 0.33 (29%) in optB88-vdW and 0.29 (25%) in RPBE. In rev-vdW-DF2, all of them were too strong. RPBE's error is mostly that of NH₃ and two alkanes, which it binds too weakly or not at all. In rev-vdW-DF2, 7 differences between them of over 0.2 eV (0.61 on average) were 25% off, and 100% had the right sign. So rev-vdW-DF2 missed our pass mark (0.2 eV and 25%, with differences under 50% off and 85% right in sign). Trends between faces are barely tested. No measured case had a halogen, a precursor or a large ligand, or was on Mo or a compound.", "No measured case had B, Si, P, a bare cluster or a C–C scission, and the error in an energy of formation grows with each atom.", "A random 75 early fragments were searched again, about three times as hard and from another seed. In rev-vdW-DF2 that found a state over 0.1 eV lower (3% of a mean formation energy) in 6 of them, by at most 0.8 eV. The larger ones among them had had about 50 to 65 starts on PET-MAD, where later ones have 112."], "formation_energy_eV": {"reaction": "BH3(g) + NH3(g) → BN* + 3 H2(g)", "rev-vdW-DF2": -0.77, "r²SCAN+rVV10": -0.8, "optB88-vdW": -0.72, "RPBE": -0.11, "range": "0.69 eV, 115% of their mean size (0.08 eV without RPBE)", "signs": "agree"}, "in_rev-vdW-DF2": {"bonded": "B to 2 Al and 1 Ir; N to 2 Al and 1 Ir", "bonds_to_the_slab_Å": {"B1–Ir(s)": [2.01], "B1–Al(s)": [2.23, 2.23], "N2–Al(s)": [2.13, 2.13], "N2–Ir(s)": [2.14]}, "own_bonds_Å": {"B1–N2": 1.33}, "bader_charge_e": -1.14, "bader_charges_e": {"B1": 0.89, "N2": -2.02}, "work_function_eV": {"clean": 5.22, "with_it": 5.24}, "d_band_centre_of_the_bonded_atoms_when_clean_eV": -1.69, "largest_move_of_a_slab_atom_Å": 0.16, "wavenumbers_cm-1": "248 354 395 484 525 1424", "poses_and_their_eV_above_it_on_the_structures_mesh": [["B to 1 Al and 2 Ir; N to 2 Al and 1 Ir", -0.01], ["B to 2 Al and 1 Ir; N to 2 Al and 1 Ir", 0.0]], "structure_Å": "B1 0.00 0.00 1.21; N2 1.09 -0.77 1.18; Al(s) 1.59 0.86 -0.10; Al(s) -0.28 -1.79 -0.09; Ir(s) -1.21 0.85 -0.16; Ir(s) 2.42 -1.71 -0.20"}, "run_times": ["a search for a fragment's poses with the learned potential PET-MAD (66 atoms): 109 s on 16 vCPUs (AMD EPYC).", "relaxations with a learned potential, and not DFT (66 atoms): 5 s on one shared H100.", "rev-vdW-DF2 relaxation of a slab, 3 runs (64 to 66 atoms): 18 to 138 s each on 16 vCPUs (AMD EPYC, Intel Xeon).", "rev-vdW-DF2 single point on a slab, with a search for lower electronic states, 4 runs (64 to 66 atoms): 11 to 500 s each on 16 vCPUs (AMD EPYC, Intel Xeon).", "r²SCAN+rVV10 single point on a slab, with a search for lower electronic states, 2 runs (64 to 66 atoms): 64 to 68 s each on 16 vCPUs (AMD EPYC).", "optB88-vdW single point on a slab, with a search for lower electronic states, 2 runs (64 to 66 atoms): 19 to 28 s each on 16 vCPUs (AMD EPYC).", "RPBE single point on a slab, with a search for lower electronic states, 2 runs (64 to 66 atoms): 17 to 24 s each on 16 vCPUs (AMD EPYC, Intel Xeon).", "rev-vdW-DF2 force constants of an adsorbate by finite differences in the DFT code (66 atoms): 320 s on 16 vCPUs (Intel Xeon)."]}